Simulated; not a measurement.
{"material": "MoS₂ on MoTe₂", "family": "stacked monolayers of transition-metal dichalcogenides", "design": {"first": "MoTe2", "second": "MoS2"}, "what": "The band offsets of one monolayer on another. The barrier for an electron is the second sheet's conduction edge less the first's, and for a hole the first's valence edge less the second's. Where a sheet's two faces are of different elements, the one named last faces the other sheet. A polar sheet's free structure may be given either way up. No sheet's stability was tested. Structures are Cartesian, in Å.", "method": "Each free sheet is relaxed in r²SCAN+rVV10 within its structure type, after a rough relaxation in PBEsol. Its band edges against the vacuum are HSE06's, with r²SCAN's shift by spin–orbit coupling. A slightly strained common cell, relaxed in r²SCAN+rVV10, adds the dipole that joining makes. It stands for a twisted or incommensurate stack, on which the spacing and binding depend. The sheets' mixing of states and screening of each other are left out, as are excitons, and an alloy is one ordered cell. All is in VASP, without spin polarisation.", "check_against_measurements": {"summary": "Five measured barriers for electrons, all between dichalcogenides of Mo, W or Pt, were missed by 0.07 eV on average, and the difference between two that share a sheet by 0.13 eV, against 0.29 for predicting no change. Three are differences of excitons' energies that neglect their binding, so are probably too small (Baranowski 2017, Catanzaro 2023, Zhao 2024), one is converted from a valence offset (Li 2021, with Goryca 2019's gaps), and the only one from tunnelling spectra was missed by 0.26 eV (Zhang 2025). No polar sheet, no sheet of Zr, Hf or Pd, and no gap or binding energy was checked.", "properties": {"barrier for electrons": {"bar": "missed, with only five measured junctions and four independent changes, where it asks for six of each (their error in a change was 0.13 eV, against 0.29 for predicting none)", "least_change_taken_as_resolved": "0.3 eV"}}, "failed": {"barrier for holes": "an error in a change of 1.12 eV, against a bar of 0.35 and 1.07 for predicting no change, mostly through three doubtful measurements among nine"}}, "first": {"name": "MoTe2", "formula": "MoTe2", "structure_type": "trigonal prisms, like MoS₂", "edges_against_the_facing_vacuum_eV": {"r2SCAN": {"valence": -5.036, "conduction": -3.867}, "HSE06": {"valence": -5.216, "conduction": -3.713}, "HSE06_with_spin_orbit_shift": {"valence": -5.084, "conduction": -3.716}}, "edges_in_this_cell's_zone": ["K", "K"], "gap_eV": 1.367, "least_direct_gap_eV": 1.367, "vacuum_rise_from_far_to_facing_side_eV": 0.0, "before_relaxing": {"symbols": ["Te", "Mo", "Te"], "cell": [[3.5894, 0.0, 0.0], [-1.7947, 3.108512, 0.0], [0.0, 0.0, 17.58497]], "positions": [[0.0, 2.072341, 7.0], [0.0, 0.0, 8.792485], [0.0, 2.072341, 10.58497]]}, "relaxed": {"symbols": ["Te", "Mo", "Te"], "cell": [[3.542262, 0.0, 0.0], [-1.771131, 3.067689, 0.0], [0.0, 0.0, 17.591053]], "positions": [[-0.0, 2.045126, 7.0], [-0.0, 0.0, 8.795526], [-0.0, 2.045126, 10.591053]]}}, "second": {"name": "MoS2", "formula": "MoS2", "structure_type": "trigonal prisms, like MoS₂", "edges_against_the_facing_vacuum_eV": {"r2SCAN": {"valence": -6.111, "conduction": -4.344}, "HSE06": {"valence": -6.361, "conduction": -4.207}, "HSE06_with_spin_orbit_shift": {"valence": -6.286, "conduction": -4.212}}, "edges_in_this_cell's_zone": ["K", "K"], "gap_eV": 2.074, "least_direct_gap_eV": 2.074, "vacuum_rise_from_far_to_facing_side_eV": 0.0, "before_relaxing": {"symbols": ["S", "Mo", "S"], "cell": [[3.1571, 0.0, 0.0], [-1.57855, 2.734129, 0.0], [0.0, 0.0, 17.153204]], "positions": [[-0.0, 1.822753, 7.0], [0.0, 0.0, 8.576602], [-0.0, 1.822753, 10.153204]]}, "relaxed": {"symbols": ["S", "Mo", "S"], "cell": [[3.174149, 0.0, 0.0], [-1.587075, 2.748894, 0.0], [0.0, 0.0, 17.111484]], "positions": [[-0.0, 1.832596, 7.0], [-0.0, 0.0, 8.555742], [-0.0, 1.832596, 10.111484]]}}, "alignment": "type II, with electrons in MoS₂ and holes in MoTe₂, 0.98 eV apart", "barriers_from_first_into_second_eV": {"electron": -0.39, "hole": 1.097}, "stack": {"principal_strains": [[0.0081, 0.0081], [-0.0079, -0.0079]], "spacing_A": 3.63, "rigid_binding_meV_per_A2": 17.51, "rise_of_second_sheet_by_the_dipole_eV": 0.105, "before_relaxing": {"symbols": ["Te", "Mo", "Te", "Te", "Mo", "Te", "Te", "Mo", "Te", "Te", "Mo", "Te", "Te", "Mo", "Te", "Te", "Mo", "Te", "Te", "Mo", "Te", "S", "Mo", "S", "S", "Mo", "S", "S", "Mo", "S", "S", "Mo", "S", "S", "Mo", "S", "S", "Mo", "S", "S", "Mo", "S", "S", "Mo", "S", "S", "Mo", "S"], "cell": [[9.447496, 0.0, 0.0], [-4.723748, 8.181771, 0.0], [0.0, 0.0, 24.194537]], "positions": [[4.048927, 0.779216, 7.0], [6.073391, 1.168824, 8.795526], [4.048927, 0.779216, 10.591053], [3.374106, 4.285689, 7.0], [5.398569, 4.675298, 8.795526], [3.374106, 4.285689, 10.591053], [0.674821, 1.948041, 7.0], [2.699285, 2.337649, 8.795526], [0.674821, 1.948041, 10.591053], [2.699285, 7.792163, 7.0], [0.0, 0.0, 8.795526], [2.699285, 7.792163, 10.591053], [0.0, 5.454514, 7.0], [2.024464, 5.844122, 8.795526], [0.0, 5.454514, 10.591053], [6.748212, 3.116865, 7.0], [-0.674821, 3.506473, 8.795526], [6.748212, 3.116865, 10.591053], [-3.374106, 6.623338, 7.0], [-1.349642, 7.012946, 8.795526], [-3.374106, 6.623338, 10.591053], [-1.264583, 4.715428, 17.194537], [-2.839165, 5.624514, 15.638795], [-1.264583, 4.715428, 14.083053], [1.884583, 4.715428, 17.194537], [0.31, 5.624514, 15.638795], [1.884583, 4.715428, 14.083053], [5.033748, 4.715428, 17.194537], [3.459165, 5.624514, 15.638795], [5.033748, 4.715428, 14.083053], [0.31, 1.988171, 17.194537], [-1.264583, 2.897257, 15.638795], [0.31, 1.988171, 14.083053], [3.459165, 1.988171, 17.194537], [1.884583, 2.897257, 15.638795], [3.459165, 1.988171, 14.083053], [6.608331, 1.988171, 17.194537], [5.033748, 2.897257, 15.638795], [6.608331, 1.988171, 14.083053], [-2.839166, 7.442685, 17.194537], [0.31, 0.17, 15.638795], [-2.839166, 7.442685, 14.083053], [0.31, 7.442685, 17.194537], [3.459165, 0.17, 15.638795], [0.31, 7.442685, 14.083053], [3.459165, 7.442685, 17.194537], [6.608331, 0.17, 15.638795], [3.459165, 7.442685, 14.083053]]}, "relaxed": {"symbols": ["Te", "Mo", "Te", "Te", "Mo", "Te", "Te", "Mo", "Te", "Te", "Mo", "Te", "Te", "Mo", "Te", "Te", "Mo", "Te", "Te", "Mo", "Te", "S", "Mo", "S", "S", "Mo", "S", "S", "Mo", "S", "S", "Mo", "S", "S", "Mo", "S", "S", "Mo", "S", "S", "Mo", "S", "S", "Mo", "S", "S", "Mo", "S"], "cell": [[9.447496, 0.0, 0.0], [-4.723748, 8.181771, 0.0], [0.0, 0.0, 24.333781]], "positions": [[4.048956, 0.779005, 7.000228], [6.072437, 1.169972, 8.786003], [4.049405, 0.778178, 10.575345], [3.37392, 4.285658, 7.0], [5.397943, 4.674726, 8.7847], [3.37593, 4.284601, 10.575922], [0.674879, 1.948064, 7.000042], [2.701258, 2.337731, 8.785382], [0.678826, 1.948188, 10.566795], [2.699018, 7.792277, 7.000219], [-0.000592, -0.00096, 8.786009], [2.694236, 7.794631, 10.571258], [-2.1e-05, 5.454612, 7.000615], [2.024262, 5.843476, 8.786818], [0.002097, 5.455363, 10.57665], [6.74839, 3.116845, 7.000005], [-0.674873, 3.507959, 8.786473], [6.747384, 3.120922, 10.573887], [-3.374045, 6.6234, 7.000159], [-1.349314, 7.012454, 8.787478], [-3.376738, 6.617999, 10.57252], [-1.264708, 4.715646, 17.330727], [-2.838861, 5.625305, 15.766733], [-1.266972, 4.714108, 14.200469], [1.884415, 4.715475, 17.332443], [0.309416, 5.624452, 15.766895], [1.881898, 4.716177, 14.199865], [5.03418, 4.71493, 17.329932], [3.459562, 5.623447, 15.767247], [5.036214, 4.715128, 14.199066], [0.309163, 1.988862, 17.333781], [-1.266337, 2.897083, 15.769379], [0.306675, 1.988723, 14.212027], [3.459763, 1.989026, 17.33098], [1.883789, 2.898538, 15.768802], [3.457159, 1.990785, 14.201004], [6.607971, 1.988575, 17.33157], [5.033635, 2.897254, 15.766052], [6.60768, 1.984009, 14.203705], [-2.838021, 7.442005, 17.332842], [0.310911, 0.169981, 15.771298], [-2.836001, 7.447078, 14.204858], [0.310068, 7.442857, 17.331588], [3.460507, 0.171308, 15.767556], [0.31086, 7.441222, 14.198648], [3.458774, 7.442416, 17.333233], [6.608851, 0.168302, 15.76814], [3.463517, 7.440189, 14.206557]]}}, "run_times": ["r²SCAN+rVV10 relaxation of a free sheet in VASP, on 9×9 k-points (3 atoms): 271 s on 16 vCPUs (Intel Xeon).", "r²SCAN and HSE06 bands of a free sheet in VASP, on 18×18 k-points, 2 runs (3 atoms): 207 to 262 s each on 16 vCPUs (AMD EPYC, Intel Xeon).", "r²SCAN bands of a free sheet with spin–orbit coupling in VASP, on 36×36 k-points, 2 runs (3 atoms): 238 to 440 s each on 16 vCPUs (AMD EPYC, Intel Xeon).", "r²SCAN+rVV10 relaxation of a free sheet in VASP, on 10×10 k-points (3 atoms): 214 s on 16 vCPUs (AMD EPYC).", "r²SCAN+rVV10 search for the stack's spacing in VASP, on 3×3 k-points (48 atoms): 2,281 s on 16 vCPUs (Intel Xeon).", "r²SCAN+rVV10 relaxation of the stack in VASP, on 3×3 k-points (48 atoms): 2,464 s on 16 vCPUs (Intel Xeon).", "r²SCAN+rVV10 energy and dipole of the stack in VASP, on 3×3 k-points (48 atoms): 1,458 s on 16 vCPUs (AMD EPYC).", "r²SCAN+rVV10 energy and dipole of the stack's lower sheet in VASP, on 3×3 k-points (21 atoms): 563 s on 16 vCPUs (AMD EPYC).", "r²SCAN+rVV10 energy and dipole of the stack's upper sheet in VASP, on 3×3 k-points (27 atoms): 717 s on 16 vCPUs (Intel Xeon)."]}